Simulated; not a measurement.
{"formula": "BiNbO4", "space_group": "P-1", "property": "point defect", "of": {"defect": "Ti on Nb's site", "site": ["Nb", "2i", 0.255, 0.6747, 0.1779]}, "method": {"name": "HSE06 supercell at one k-point, with the atoms held where r²SCAN left them after a search in PBEsol, and corrected for its size", "program": "VASP 6.6.1, with our DFT code for the band gap and the permittivities, and pydefect 0.10.1 for the correction", "known_error": "Only two deep acceptors' levels were checked, which were 0.06 and 0.13 eV deeper than measured; it binds localised holes less deeply than our study in r²SCAN, by up to 2 eV in the widest gaps."}, "notes": ["Where Ti has a partly filled d or f shell, its levels are less sure, since its structures and spins come from semilocal functionals, and a hybrid too can misplace such a shell.", "This Ti has no valence electron left to give once the defect's charge is −1, so at +1 the further holes are on the host's atoms. Only the nearest neighbours are listed, so longer bonds may be left out.", "In such a compound of Bi and Nb, HSE06's gap may be too wide as well as too narrow, and the levels' depths err with it.", "The remaining notes are on the crystal's structure and ground state.", "A real form can lie above another if it is made at high pressure or temperature. DFT can also misrank two forms, as r²SCAN puts rutile above anatase, and hcp Co above bcc.", "With spin–orbit coupling a gap in r²SCAN is usually too narrow, so it needn't be nearer the real one than the gap without."], "caution": "Some of these results are doubtful; see the notes after them.", "structure": {"cell": {"a": 5.543, "b": 7.651, "c": 7.973, "alpha": 77.79, "beta": 89.74, "gamma": 92.86}, "sites": [["Bi", "2i", 0.2169, 0.1667, 0.1264], ["Bi", "2i", 0.2651, 0.1219, 0.6282], ["Nb", "2i", 0.255, 0.6747, 0.1779], ["Nb", "2i", 0.2768, 0.6554, 0.6783], ["O", "2i", 0.0386, 0.8442, 0.6472], ["O", "2i", 0.0626, 0.4534, 0.7177], ["O", "2i", 0.0586, 0.894, 0.1765], ["O", "2i", 0.2011, 0.6704, 0.9515], ["O", "2i", 0.3434, 0.6808, 0.4472], ["O", "2i", 0.4209, 0.448, 0.2286], ["O", "2i", 0.4599, 0.1701, 0.8612], ["O", "2i", 0.4943, 0.104, 0.3219]], "relaxed_in": "r²SCAN", "starting_structure": "a measured one from the Crystallography Open Database"}, "values": {"host_band_gap_eV": 3.84, "stable_charges": null, "transition_levels": [{"charges": "+1/-1", "above_valence_band_eV": null, "below_conduction_band_eV": null}]}, "ground_state": {"method": "r²SCAN", "program": "our DFT code", "energy_above_hull_meV_per_atom": 8, "magnetic_order": "none"}, "notes_on_the_results": {"notes": ["Charges from +1 to −1 were calculated, in a supercell of 72 atoms whose images lie 9.7 Å apart. There, at one mean-value k-point, away from Γ, VASP relaxed ten defect structures with PBEsol, and then, with r²SCAN, the best at each charge that the defect held. A relaxation stops, often at its first step in the second functional, once it is predicted to gain under 4 meV more in the first or 8 meV in the second, and that gain is counted. One that runs out of steps may have up to 50 meV left. The size correction (after Kumagai and Oba) uses a static permittivity of 23 to 68 by axis. Of two sites it is on the one that is lowest at a charge of −1, by 0.02 eV in PBEsol. Its other charges were started only there, and on another site its levels may differ.", "VASP then ran HSE06 on four of the defect's structures and on the perfect cell, with the atoms held. Those are the states that were stable in r²SCAN or might become so, with any other spin that lay lowest in PBEsol but that neither of the two could hold, and the hybrid hasn't tested any other charge. The valence-band top is the perfect cell's highest level, moved by r²SCAN's step from its k-point to the true top, and the gap of 3.8 eV is HSE06's by our DFT code. These values leave out spin–orbit coupling, which narrows the ground state's gap by 0.11 eV.", "The study in r²SCAN has these doubts. At a charge of +1, but for the move of the valence-band top to HSE06's, holes are bound hardly more deeply than in the perfect crystal, if at all, and may lie on the host. So that charge isn't counted. The charge 0 misses being stable by 0.32 eV. But its hole is taken to move with the valence-band top from r²SCAN to HSE06, which adds 0.48 eV, while those at +1 aren't, in much the same structure. So it may be stable, and its energy and levels aren't settled. Whether a charge more positive than 0 is stable isn't known, since that turns on an energy that this method can't give. The hybrid ran only on its structures, so a level beside a charge of +1 isn't settled here either.", "As the Fermi level rises through the gap, the defect's charge seems to go from +1 to −1. (+1/−1) isn't settled, and came out 0.61 eV above the valence-band top and 3.23 eV below the conduction-band bottom. It takes more than one electron at once (negative U), and there the charge 0 lies 0.25 eV higher.", "Counting from the valence-band top, the study from r²SCAN's energies, in the same gap, has (+1/−1) at 0.72 eV. Not all of that study's levels are settled.", "At a charge of −1, it has 6 O at 1.82 to 2.21 Å, where Nb had 6 O at 1.84 to 2.21 Å. At a charge of +1, it has 6 O at 1.87 to 2.09 Å, where Nb had 6 O at 1.84 to 2.21 Å.", "The remaining notes are on the crystal's structure and ground state.", "The crystal lies 8 meV per atom above another structure of this formula, a measured one (COD 1532718) in space group Pnna.", "Without spin–orbit coupling, a wide gap in r²SCAN of an oxide of Bi is typically within about 10% of the measured edge of absorption."]}, "run_times": {"this_property": ["Our DFT code, r²SCAN single point (24 atoms, 30 k-points): 16 s on 4 vCPUs (AMD EPYC).", "Our DFT code, HSE06 single point with band energies (24 atoms, 18 k-points, bands at 1 k-point): 85 s on 16 vCPUs (AMD EPYC).", "Our DFT code, r²SCAN single point with band energies (24 atoms, 64 k-points, bands at 4 k-points): 11 s on 16 vCPUs (AMD EPYC).", "Our DFT code, r²SCAN DFPT Γ-point phonons, permittivity and Born charges with their ground state (24 atoms, 30 k-points, further k-points of its own for the field's response): 92 s on 16 vCPUs (AMD EPYC).", "pydefect, finite-size charge corrections, 20 runs: 2 to 3 s each on 4 vCPUs, summing to 45 s.", "Its runs, timed or not, include those on the perfect crystal, and the semilocal search for the defect's structures."]}}